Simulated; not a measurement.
{"formula": "Cd2Ge2AsP3", "space_group": "C2", "property": "surface energy and band edges", "of": {"face": "(1 0 0)", "termination": "half a plane of P, with CdGe at 1.34 Å beneath it as cut"}, "method": {"name": "r²SCAN on a slab", "program": "dft", "known_error": "In our r²SCAN tests on ten faces, ionisation energies were 0.8 eV too low on average and up to 1.7 (MgO and ZnO), and seven faces' affinities 0.4 eV off on average and up to 1.2; the surface energy is untested."}, "notes": ["The cut leaves half of one plane on each side, and a face that ends in a whole plane can have very different values.", "The cut breaks 5.9 Cd–P (2.57 to 2.58 Å) and 5.9 Ge–P (2.34 to 2.35 Å) bonds per nm², for the two new faces together.", "The slab is bare and stoichiometric. A learned potential (PET-OMat) chose its cut and starting positions, from which r²SCAN relaxed it, with its middle held. A reconstruction may have been missed."], "caution": "Some of these results are doubtful; see the notes after them.", "values": {"surface_energy_J_per_m2": 0.81, "ionisation_energy_eV": 5.38, "electron_affinity_eV": 4.43, "gap_at_face_eV": 0.95, "tensile_surface_stress_averaged_over_directions_N_per_m": 1.2, "outer_atoms_move_out_from_slab_middle_A": {"P": 0.11}}, "structure": {"cell": {"a": 12.357, "b": 5.797, "c": 5.834, "beta": 117.71}, "sites": [["Cd", "4c", 0.1293, 0, 0.8706], ["Ge", "4c", 0.1266, 0.4874, 0.3812], ["As", "2a", 0, 0.7151, 0], ["P", "2b", 0, 0.2738, 0.5], ["P", "4c", 0.2495, 0.2395, 0.2846]], "relaxed_in": "r²SCAN", "starting_structure": "a calculated one from the Open Quantum Materials Database", "slab": {"atoms": 64, "thickness_A": 21.9, "surface_cell": {"a": 5.8, "b": 11.67, "gamma": 90.0}}}, "ground_state": {"method": "r²SCAN", "program": "dft", "energy_above_hull_meV_per_atom": 3, "magnetic_order": "none"}, "notes_on_the_results": {"notes": ["Relaxing forms new P–P bonds of 2.24 Å.", "It moves Ge atoms by up to 1.0 Å, so the values are of a face that has rearranged, and may no longer end as it was cut.", "A calculation of the band edges in HSE06 failed.", "Another cut of this face gives 0.76 J/m², as the mean of its two sides.", "Another cut of this face, which the learned potential puts about as low or lower, wasn't calculated to the end or failed a check.", "The remaining notes are on the crystal's structure and ground state.", "At its size, the gap in r²SCAN is typically 20 to 40% too narrow, by our tests, and can be under half the real one."]}, "run_times": {"this_property": ["The learned potential PET-OMat, first guess at the structure, which DFT may not use (8 atoms): 10 s on 4 vCPUs (AMD EPYC).", "The learned potential PET-OMat, screening and relaxations of candidate slabs, 3 runs (at most 128 atoms): from 64 s (1 face) to 7.2 min (15 faces) on 16 vCPUs (AMD EPYC), summing to 9.4 min.", "r²SCAN single point, 35 runs: from 15 s (16 atoms, 105 k-points) to 5.1 min (64 atoms, 48 k-points, cell with vacuum) on 16 vCPUs, summing to 41 min.", "r²SCAN single point, 5 runs: from 17 s (8 atoms, 175 k-points) to 38 s (24 atoms, 9 k-points, cell with vacuum) on 4 vCPUs (AMD EPYC), summing to 2.5 min.", "r²SCAN relaxation in a fixed cell, 12 runs (cell with vacuum): from 35 s (24 atoms, 16 k-points, 5 steps) to 3.2 min (64 atoms, 12 k-points, 7 steps) on 16 vCPUs (AMD EPYC), summing to 16 min.", "r²SCAN single point with band energies, 6 runs (cell with vacuum): from 86 s (40 atoms, 25 k-points, bands at 20 k-points) to 3.4 min (64 atoms, 15 k-points, bands at 22 k-points) on 16 vCPUs (AMD EPYC), summing to 14 min.", "r²SCAN single point with band energies, 2 runs (8 atoms, bands at 1 k-point): 10 s (75 k-points) and 12 s (5×5×5 k-mesh) on 4 vCPUs (AMD EPYC).", "HSE06 single point with band energies (8 atoms, 75 k-points, bands at 3 k-points): 29 s on 16 vCPUs (Intel Xeon).", "HSE06 single point, 4 runs (cell with vacuum): from 6.9 min (24 atoms, 9 k-points) to 42 min (48 atoms, 6 k-points) on 16 vCPUs (AMD EPYC), summing to 96 min.", "HSE06 single point (48 atoms, 6 k-points, cell with vacuum): 32 min on 32 vCPUs (AMD EPYC).", "HSE06 single point, unfinished (48 atoms, 6 k-points, cell with vacuum): 5.0 h on 16 vCPUs (AMD EPYC).", "Together these used 144 vCPU-hours.", "These runs were for 8 cuts of its faces together."]}}